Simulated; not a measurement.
{"formula": "Co2Mn3Ti(PO4)6", "space_group": "P1", "property": "electric field gradients and quadrupole couplings", "method": {"name": "r²SCAN+U (U = 2.3 eV on Co, 1.7 eV on Mn and 1.4 eV on Ti)", "program": "dft", "known_error": "In our tests on 74 crystals, none a known magnet or with a U, 83 quadrupole couplings lay typically 10% from the measured ones, but small ones can be far off, and in four salts with nearly degenerate d orbitals Fe's Mössbauer splittings were mostly 1.6 to 3 times too large."}, "notes": ["The gradients are for atoms at rest. Vzz is the tensor's principal value of largest size. A coupling is the size of eQVzz/h, for the isotope's tabulated quadrupole moment Q (Stone, IAEA, INDC(NDS)-0833, 2021). A site's number counts its element's sites in the structure's order.", "The gradients are those of the magnetic state, whose order, uneven filling of the orbitals or slight distortion can give a site a gradient or an asymmetry that the structure's symmetry forbids. Where it makes a site's atoms differ, the largest is given. An NQR line leaves out the hyperfine field of that order, which would split it.", "The remaining notes are on the crystal's structure and ground state.", "In our tests on oxides, the gap in r²SCAN with a U missed measured ones by 0.5 eV on average, and was about as often too wide as too narrow.", "r²SCAN+U can choose the wrong magnetic order, or give one to a crystal that really has none.", "With a U, an order of the d orbitals can distort a crystal far more than it really does."], "caution": "Some of these results are doubtful; see the notes after them.", "structure": {"cell": {"a": 8.254, "b": 8.44, "c": 8.509, "alpha": 119.69, "beta": 118.85, "gamma": 90}, "sites": [["Co", "1a", 0, 0, 0], ["Co", "1a", 0.4966, 0.4972, 0.9922], ["Mn", "1a", 0.1326, 0.8549, 0.7058], ["Mn", "1a", 0.3575, 0.6428, 0.2844], ["Mn", "1a", 0.8539, 0.1403, 0.2781], ["Ti", "1a", 0.6419, 0.3575, 0.7083], ["P", "1a", 0.044, 0.5341, 0.7747], ["P", "1a", 0.2434, 0.0393, 0.4953], ["P", "1a", 0.4558, 0.2547, 0.2108], ["P", "1a", 0.5415, 0.7559, 0.7969], ["P", "1a", 0.7451, 0.9539, 0.4895], ["P", "1a", 0.9508, 0.4531, 0.2004], ["O", "1a", 0.0428, 0.7317, 0.8062], ["O", "1a", 0.0782, 0.0571, 0.3147], ["O", "1a", 0.1142, 0.4875, 0.1739], ["O", "1a", 0.1859, 0.0073, 0.6233], ["O", "1a", 0.2433, 0.5497, 0.9426], ["O", "1a", 0.2584, 0.0999, 0.0539], ["O", "1a", 0.3028, 0.8791, 0.3692], ["O", "1a", 0.3784, 0.816, 0.8217], ["O", "1a", 0.403, 0.2379, 0.6646], ["O", "1a", 0.4443, 0.4177, 0.1741], ["O", "1a", 0.5154, 0.3315, 0.4427], ["O", "1a", 0.5189, 0.7028, 0.59], ["O", "1a", 0.5619, 0.59, 0.8317], ["O", "1a", 0.5837, 0.7581, 0.3119], ["O", "1a", 0.6134, 0.1817, 0.1769], ["O", "1a", 0.6728, 0.1129, 0.5993], ["O", "1a", 0.7443, 0.919, 0.9822], ["O", "1a", 0.7497, 0.4227, 0.0102], ["O", "1a", 0.8103, 0.9947, 0.3699], ["O", "1a", 0.8886, 0.4899, 0.8101], ["O", "1a", 0.9084, 0.9467, 0.6767], ["O", "1a", 0.9399, 0.2528, 0.1704], ["O", "1a", 0.9746, 0.6068, 0.4066], ["O", "1a", 0.9927, 0.3742, 0.5494]], "relaxed_in": "r²SCAN+U (U = 2.3 eV on Co, 1.7 eV on Mn and 1.4 eV on Ti)", "starting_structure": "a calculated one from the Alexandria database"}, "values": {"sites": {"Co1": {"Vzz_1e21_V_per_m2": -7.49, "asymmetry": 0.65, "Vzz_axis": "at 71° to its shortest bond (to O)", "isotope": "59Co", "quadrupole_coupling_size_MHz": 76.1, "highest_NQR_line_MHz": 15.6}, "Co2": {"Vzz_1e21_V_per_m2": -7.72, "asymmetry": 0.71, "Vzz_axis": "at 72° to its shortest bond (to O)", "isotope": "59Co", "quadrupole_coupling_size_MHz": 78.4, "highest_NQR_line_MHz": 15.9}, "Mn1": {"Vzz_1e21_V_per_m2": -8.2, "asymmetry": 0.25, "isotope": "55Mn", "quadrupole_coupling_size_MHz": 65.5, "highest_NQR_line_MHz": 19.4}, "Mn2": {"Vzz_1e21_V_per_m2": -7.65, "asymmetry": 0.07, "isotope": "55Mn", "quadrupole_coupling_size_MHz": 61.1, "highest_NQR_line_MHz": 18.3}, "Mn3": {"Vzz_1e21_V_per_m2": 1.31, "asymmetry": 0.46, "isotope": "55Mn", "quadrupole_coupling_size_MHz": 10.5, "highest_NQR_line_MHz": 3.03}, "Ti": {"Vzz_1e21_V_per_m2": -0.83, "asymmetry": 0.08, "isotope": "49Ti", "quadrupole_coupling_size_MHz": 4.93, "highest_NQR_line_MHz": 1.06}, "P1": {"Vzz_1e21_V_per_m2": 1.88, "asymmetry": 0.87}, "P2": {"Vzz_1e21_V_per_m2": 1.66, "asymmetry": 0.17}, "P3": {"Vzz_1e21_V_per_m2": -1.94, "asymmetry": 0.89}, "P4": {"Vzz_1e21_V_per_m2": -2.64, "asymmetry": 0.95}, "P5": {"Vzz_1e21_V_per_m2": 1.44, "asymmetry": 0.16}, "P6": {"Vzz_1e21_V_per_m2": -2.81, "asymmetry": 0.8}, "O1": {"Vzz_1e21_V_per_m2": 9.92, "asymmetry": 0.95, "isotope": "17O", "quadrupole_coupling_size_MHz": 6.14, "highest_NQR_line_MHz": 1.64}, "O2": {"Vzz_1e21_V_per_m2": -10.9, "asymmetry": 0.92, "isotope": "17O", "quadrupole_coupling_size_MHz": 6.73, "highest_NQR_line_MHz": 1.8}, "O3": {"Vzz_1e21_V_per_m2": 11.2, "asymmetry": 0.18, "isotope": "17O", "quadrupole_coupling_size_MHz": 6.9, "highest_NQR_line_MHz": 2.06}, "O4": {"Vzz_1e21_V_per_m2": 11.2, "asymmetry": 0.19, "isotope": "17O", "quadrupole_coupling_size_MHz": 6.94, "highest_NQR_line_MHz": 2.07}, "O5": {"Vzz_1e21_V_per_m2": 9.67, "asymmetry": 0.51, "isotope": "17O", "quadrupole_coupling_size_MHz": 5.98, "highest_NQR_line_MHz": 1.72}, "O6": {"Vzz_1e21_V_per_m2": 10.2, "asymmetry": 0.38, "isotope": "17O", "quadrupole_coupling_size_MHz": 6.3, "highest_NQR_line_MHz": 1.84}, "O7": {"Vzz_1e21_V_per_m2": 11.3, "asymmetry": 0.18, "isotope": "17O", "quadrupole_coupling_size_MHz": 6.98, "highest_NQR_line_MHz": 2.08}, "O8": {"Vzz_1e21_V_per_m2": 11.0, "asymmetry": 0.21, "isotope": "17O", "quadrupole_coupling_size_MHz": 6.78, "highest_NQR_line_MHz": 2.02}, "O9": {"Vzz_1e21_V_per_m2": 9.7, "asymmetry": 0.58, "isotope": "17O", "quadrupole_coupling_size_MHz": 6.01, "highest_NQR_line_MHz": 1.7}, "O10": {"Vzz_1e21_V_per_m2": -9.8, "asymmetry": 0.96, "isotope": "17O", "quadrupole_coupling_size_MHz": 6.07, "highest_NQR_line_MHz": 1.62}, "O11": {"Vzz_1e21_V_per_m2": 9.6, "asymmetry": 0.07, "isotope": "17O", "quadrupole_coupling_size_MHz": 5.94, "highest_NQR_line_MHz": 1.78}, "O12": {"Vzz_1e21_V_per_m2": 9.34, "asymmetry": 0.21, "isotope": "17O", "quadrupole_coupling_size_MHz": 5.78, "highest_NQR_line_MHz": 1.72}, "O13": {"Vzz_1e21_V_per_m2": 9.47, "asymmetry": 0.62, "isotope": "17O", "quadrupole_coupling_size_MHz": 5.86, "highest_NQR_line_MHz": 1.65}, "O14": {"Vzz_1e21_V_per_m2": 9.75, "asymmetry": 0.96, "isotope": "17O", "quadrupole_coupling_size_MHz": 6.04, "highest_NQR_line_MHz": 1.61}, "O15": {"Vzz_1e21_V_per_m2": 12.4, "asymmetry": 0.24, "isotope": "17O", "quadrupole_coupling_size_MHz": 7.67, "highest_NQR_line_MHz": 2.28}, "O16": {"Vzz_1e21_V_per_m2": 9.63, "asymmetry": 0.08, "isotope": "17O", "quadrupole_coupling_size_MHz": 5.96, "highest_NQR_line_MHz": 1.79}, "O17": {"Vzz_1e21_V_per_m2": -10.9, "asymmetry": 0.85, "isotope": "17O", "quadrupole_coupling_size_MHz": 6.76, "highest_NQR_line_MHz": 1.83}, "O18": {"Vzz_1e21_V_per_m2": 9.43, "asymmetry": 0.63, "isotope": "17O", "quadrupole_coupling_size_MHz": 5.84, "highest_NQR_line_MHz": 1.64}, "O19": {"Vzz_1e21_V_per_m2": 12.5, "asymmetry": 0.21, "isotope": "17O", "quadrupole_coupling_size_MHz": 7.74, "highest_NQR_line_MHz": 2.3}, "O20": {"Vzz_1e21_V_per_m2": 9.43, "asymmetry": 0.13, "isotope": "17O", "quadrupole_coupling_size_MHz": 5.83, "highest_NQR_line_MHz": 1.74}, "O21": {"Vzz_1e21_V_per_m2": 9.93, "asymmetry": 0.89, "isotope": "17O", "quadrupole_coupling_size_MHz": 6.15, "highest_NQR_line_MHz": 1.66}, "O22": {"Vzz_1e21_V_per_m2": -10.9, "asymmetry": 0.85, "isotope": "17O", "quadrupole_coupling_size_MHz": 6.75, "highest_NQR_line_MHz": 1.83}, "O23": {"Vzz_1e21_V_per_m2": 9.13, "asymmetry": 0.11, "isotope": "17O", "quadrupole_coupling_size_MHz": 5.65, "highest_NQR_line_MHz": 1.69}, "O24": {"Vzz_1e21_V_per_m2": 12.8, "asymmetry": 0.18, "isotope": "17O", "quadrupole_coupling_size_MHz": 7.95, "highest_NQR_line_MHz": 2.37}}}, "ground_state": {"method": "r²SCAN+U", "program": "dft", "energy_above_hull_meV_per_atom": 34, "magnetic_order": "ferrimagnetic", "kind_of_order_is_decided_in_this_method": false}, "notes_on_the_results": {"notes": ["By Löwdin's projections, Co1's d orbitals hold 7.18 electrons, and dxy + dx²−y² − (dxz + dyz)/2 − dz² is −0.26, with z along the axis of Vzz; Co2's d orbitals hold 7.18 electrons, and dxy + dx²−y² − (dxz + dyz)/2 − dz² is −0.28, with z along the axis of Vzz. These counts move charge from anions to cations, so they compare only between sites with like neighbours, and to about 0.03 electron. A positive imbalance makes Vzz more positive, but uneven p orbitals, which aren't counted, often outweigh it.", "Where the asymmetry is near 1, Vzz's sign and axis say little.", "The remaining notes are on the crystal's structure and ground state.", "The crystal's relaxation began in space group R3 with 36 atoms in the primitive cell, and didn't keep that symmetry.", "The magnetic order is undecided, since the lowest states are too close to rank with confidence.", "The electrons with a U may settle in several states, and this is the lowest that a search found in this cell."]}, "run_times": {"this_property": ["r²SCAN+U single point with electric field gradients (36 atoms, 180 k-points, spin-polarised): 3.8 min on 16 vCPUs (AMD EPYC).", "r²SCAN+U single point (36 atoms, 180 k-points, spin-polarised): 6.0 min on 16 vCPUs (AMD EPYC).", "Together these used 2.6 vCPU-hours."]}}